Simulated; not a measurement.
{"formula": "TiMn3", "space_group": "Cm", "property": "orbital make-up of the electronic states", "method": {"name": "r²SCAN, with Löwdin's projections of the states", "program": "our DFT code", "known_error": "In our tests on 61 crystals, our DFT code and VASP agreed within 0.05 eV on a centre and 1 point on a share nine times in ten, but another choice of orbitals often changes a share by 10 to 60% of itself, and typically moves a centre by 0.1 eV, or by 0.3 for an early metal's d and 0.7 for a metal's p."}, "notes": ["Our DFT code projects the states on free atoms' orbitals, made orthogonal by Löwdin's method, and our own script averages over energy, so counts and shares are approximate.", "A shell's centre is the mean energy of the middle 80% of its filled states, over all its element's atoms, and its marks are the means around their 10% and 90% points. Its count includes its share of the bonds, so a formally empty shell has one too.", "Energies are from the Fermi level, and states are counted down to −12 eV, or −17 for Ti 3d. A shell may have gaps between its marks, so its centre is a mean and needn't be a level. Weight in a distant band can pull a mark far out, and the centre too.", "Densities of states are of both spins, and are converged to about 5%, except beside narrow peaks and in dips. Those at the Fermi level are averaged over about 0.1 eV, so beside a steep edge they take in its tail.", "The rest of the states lies in shells that aren't named, such as most elements' outer s, or in no orbital, as between the atoms. Most metals' empty p shells aren't projected on, so their neighbours' counts and shares take in part of that weight.", "The remaining notes are on the crystal's structure and ground state.", "r²SCAN can give a metal moments that are too large, or that the real one lacks, and can choose the wrong order.", "r²SCAN's large moments on Mn made several metals' volumes over 5% too large in our tests."], "structure": {"cell": {"a": 8.509, "b": 5.061, "c": 7.875, "beta": 90.4}, "sites": [["Ti", "2a", 0, 0, 0], ["Ti", "2a", 0.0056, 0, 0.6419], ["Ti", "2a", 0.312, 0, 0.1484], ["Mn", "2a", 0.3215, 0, 0.5068], ["Mn", "2a", 0.4822, 0, 0.8191], ["Mn", "2a", 0.6525, 0, 0.073], ["Mn", "2a", 0.6599, 0, 0.5732], ["Mn", "2a", 0.8332, 0, 0.3187], ["Mn", "4b", 0.0738, 0.2416, 0.3255], ["Mn", "4b", 0.2448, 0.2448, 0.8269]], "relaxed_in": "r²SCAN", "starting_structure": "a calculated one, made by putting other elements into a structure from the Materials Project or the Crystallography Open Database and relaxing it with the learned potential PET-OMat"}, "values": {"filled_shells": {"Ti 3d": {"electrons_per_atom": 2.9, "centre_eV": -1.49, "lower_mark_eV": -3.8, "upper_mark_eV": -0.3}, "Mn 3d": {"electrons_per_atom": 5.7, "centre_eV": -2.75, "lower_mark_eV": -4.1, "upper_mark_eV": -0.8}}, "states_at_the_fermi_level_per_eV_per_atom": 0.6, "mean_states_per_eV_per_atom_in_ranges_from_the_fermi_level": {"−1.5 to 0 eV": 1.0, "−0.3 to 0 eV": 0.76, "0 to 0.3 eV": 0.56, "0 to 1.5 eV": 1.14}, "shares_at_the_fermi_level_percent": {"Mn 3d": 51, "Ti 3d": 29, "the rest": 20}, "states_at_the_fermi_level_per_eV_per_atom_of_its_element": {"Ti 3d": 0.7, "Mn 3d": 0.41}}, "ground_state": {"method": "r²SCAN", "program": "our DFT code", "energy_above_hull_meV_per_atom": 4, "magnetic_order": "antiferromagnetic"}, "notes_on_the_results": {"notes": ["Within 1.5 eV of the Fermi level the density of states, per eV and atom and averaged over about 0.1 eV, is highest (1.58) at +0.95 eV. Within 1.5 eV of the Fermi level it is lowest (0.56) at +0.05 eV.", "The remaining notes are on the crystal's structure and ground state.", "The crystal's relaxation began in space group P3m1 with 12 atoms in the primitive cell, and didn't keep that symmetry."]}, "run_times": {"this_property": ["Our DFT code, r²SCAN single point with density of states (24 atoms, 140 k-points, 936-point k-mesh for the density of states, spin-polarised): 8.6 min on 16 vCPUs (AMD EPYC)."]}}